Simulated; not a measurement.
{"formula": "Sn3W(PO4)6", "space_group": "R3", "property": "elastic stiffness", "method": {"name": "r²SCAN, from the stresses under strains of about 1% with the atoms relaxed, at 0 K", "program": "dft", "known_error": "In our tests of r²SCAN on semiconductors and insulators without moments, the bulk modulus was typically 6% from the measured one (167 crystals), and the shear modulus 4%, mostly too high (57)."}, "notes": ["The constants are the independent ones, in Voigt's notation, with x along a and y in the plane of a and b.", "The first three moduli are a polycrystal's, as Hill's means of Reuss's and Voigt's bounds, and they give the sound speeds and the Debye temperature. The hydrostatic bulk modulus is a single crystal's, in the limit of zero pressure. The minimum conductivity is Cahill's estimate of what vibrations alone would carry in the same solid fully disordered, at high temperature, and isn't the crystal's.", "An elastically stable crystal can still have unstable vibrations.", "The values leave out spin–orbit coupling.", "The remaining notes are on the crystal's structure and ground state.", "In a wide-gap oxide of Ti, V, Nb, Ta, Mo or W, the gap in r²SCAN is typically 0 to 15% below the measured edge of absorption, by our tests.", "With spin–orbit coupling a gap in r²SCAN is usually too narrow, so it needn't be nearer the real one than the gap without."], "caution": "The crystal's structure or ground state is in some doubt; see the notes after the results.", "structure": {"cell": {"a": 8.501, "c": 22.453}, "sites": [["Sn", "3a", 0, 0, 0], ["Sn", "3a", 0, 0, 0.2137], ["Sn", "3a", 0, 0, 0.5053], ["W", "3a", 0, 0, 0.7154], ["P", "9b", -0.0002, 0.2867, 0.6071], ["P", "9b", -0.0037, 0.7163, 0.109], ["O", "9b", -0.0048, 0.8177, 0.7645], ["O", "9b", 0.0059, 0.8085, 0.0507], ["O", "9b", 0.0722, 0.2209, 0.5569], ["O", "9b", 0.0875, 0.2263, 0.2647], ["O", "9b", 0.1878, 0.7441, 0.8271], ["O", "9b", 0.1775, 0.729, 0.1206], ["O", "9b", 0.128, 0.4875, 0.6158], ["O", "9b", 0.1526, 0.4826, 0.3321]], "relaxed_in": "r²SCAN", "starting_structure": "a calculated one from the Materials Project"}, "values": {"bulk_modulus_GPa": 58.2, "shear_modulus_GPa": 40.5, "young_modulus_GPa": 98.6, "poisson_ratio": 0.22, "elastically_stable": true, "elastic_constants_GPa": {"C11": 122, "C12": 16.6, "C13": 42.3, "C33": 79.9, "C44": 44.5, "C14": -7.6, "C15": -1.3}, "density_g_per_cm3": 3.93, "hydrostatic_bulk_modulus_GPa": 57.9, "bulk_modulus_bounds_GPa": [57.9, 58.4], "shear_modulus_bounds_GPa": [37.9, 43.1], "universal_anisotropy_index": 0.7, "bulk_over_shear_modulus": 1.44, "young_moduli_along_x_y_z_GPa": [97.8, 97.8, 54.0], "linear_compressibilities_along_x_y_z_per_TPa": [5.03, 5.03, 7.19], "longitudinal_sound_speed_km_per_s": 5.34, "transverse_sound_speed_km_per_s": 3.21, "mean_sound_speed_km_per_s": 3.55, "debye_temperature_K": 441, "minimum_lattice_thermal_conductivity_W_per_m_K": 1.1}, "ground_state": {"method": "r²SCAN", "program": "dft", "energy_above_hull_meV_per_atom": 5, "magnetic_order": "none"}, "notes_on_the_results": {"notes": ["The remaining notes are on the crystal's structure and ground state.", "The crystal's relaxation moved far from the starting structure."]}, "run_times": {"this_property": ["r²SCAN relaxation in a fixed cell for the elastic constants, 5 runs (34 atoms, 50 k-points): from 17 s (5 steps) to 80 s (7 steps) on 16 vCPUs (AMD EPYC), summing to 4.6 min."]}}